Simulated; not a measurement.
{"formula": "Cu2ZnSiTe2S2", "space_group": "C2", "property": "point defect", "of": {"defect": "P on Si's site"}, "method": {"name": "r²SCAN supercell at one k-point, searched from several starting structures in PBEsol, corrected for its size, and set against HSE06's band edges", "program": "VASP 6.6.1, with our DFT code for the band edges and the permittivity, and pydefect 0.10.1 for the correction"}, "notes": ["Charges from +1 to −3 were calculated, in a supercell of 48 atoms whose images lie 10.5 Å apart. There, at one mean-value k-point, away from Γ, VASP relaxed 19 defect structures with PBEsol, and then, with r²SCAN, the best at each charge that the defect held. A relaxation stops, often at its first step in the second functional, once it is predicted to gain under 4 meV more in the first or 8 meV in the second, and that gain is counted. One that runs out of steps may have up to 50 meV left. The size correction (after Kumagai and Oba) uses a static permittivity of 10.8 to 11.4 by axis.", "The remaining notes are on the crystal's structure and ground state.", "r²SCAN puts Cu's and Ag's filled d levels too high, so such a compound's gap is typically 0.6 to 1.1 eV too narrow, and can close."], "caution": "Some of these results are doubtful; see the notes after them.", "structure": {"cell": {"a": 12.405, "b": 5.602, "c": 5.575, "beta": 115.35}, "sites": [["Cu", "4c", 0.2496, 0, 0.3062], ["Zn", "2a", 0, 0.4745, 0], ["Si", "2b", 0, 0.0402, 0.5], ["Te", "4c", 0.1335, 0.7689, 0.871], ["S", "4c", 0.1192, 0.245, 0.383]], "relaxed_in": "r²SCAN", "starting_structure": "a calculated one from the Open Quantum Materials Database"}, "values": {"host_band_gap_eV": 1.78, "stable_charges": [1, 0, -1], "transition_levels": [{"charges": "+1/0", "above_valence_band_eV": 0.89, "below_conduction_band_eV": 0.89}, {"charges": "0/-1", "above_valence_band_eV": 1.13, "below_conduction_band_eV": 0.65}], "formation_energy_with_fermi_level_at_valence_band_top_eV": {"+1": 1.29, "0": 2.18, "-1": 3.31, "-2": 5.3, "-3": 7.5}, "formation_energy_with_fermi_level_in_mid_gap_eV": 2.18, "growth_for_these_energies": {"favours_the_defect": "most", "chemical_potentials_from_elements_at_0_K_eV": {"P": -0.41, "Si": -0.18}, "in_equilibrium_with": ["the phases into which the crystal would decompose, in its place", "solid Cu₄Si from our own calculations", "solid SiS₂ from the Materials Project", "solid ZnTe from the Materials Project", "solid Cu₃SiTe₄ from Alexandria", "solid Cu₂ZnSiS₄ from the Materials Project", "solid CuSi₂P₃ from Alexandria"]}, "unpaired_electrons": {"+1": 0, "0": 1, "-1": 0}, "capture_of_a_carrier": {"charge_before": 0, "captures": "hole", "zero_phonon_line_eV": 0.89, "relaxation_energy_eV": 0.3, "mean_phonon_energy_meV": 18, "huang_rhys_factor": 16.3, "classical_barrier_to_nonradiative_capture_eV": 0.3, "emission_peak_if_radiative_eV": 0.59, "emission_width_at_300_K_eV": 0.3}}, "ground_state": {"method": "r²SCAN", "program": "our DFT code", "energy_above_hull_meV_per_atom": 54, "magnetic_order": "none"}, "notes_on_the_results": {"notes": ["Aligned by the mean electrostatic potential, HSE06's valence-band top lies 0.55 eV below r²SCAN's, and its conduction-band bottom 0.12 eV above r²SCAN's, whose gap is 1.11 eV with the supercell's settings. These values leave out spin–orbit coupling, which narrows the ground state's gap by 0.07 eV. Unless it is said below, a deep level stays put while those edges move, so its depth changes by that edge's shift.", "At a charge of +1, it has 2 S at 2.15 Å and 2 Te at 2.55 Å, where Si had 2 S at 2.18 Å and 2 Te at 2.53 Å. At a charge of 0, with one unpaired electron and 66% of the atoms' spin on two S, one P and two Te, it has 2 S at 2.31 Å and 2 Te at 2.60 Å, where Si had 2 S at 2.18 Å and 2 Te at 2.53 Å. At a charge of −1, it has 2 S at 2.44 Å and 2 Te at 2.67 Å, where Si had 2 S at 2.18 Å and 2 Te at 2.53 Å, and lies 0.3 Å off the site.", "At a charge of −3 it or the atoms near it can rearrange, but the best such structure that was found misses being stable by 0.64 eV where it comes nearest: it has 2 S at 2.28 to 2.67 Å, 1 Zn at 2.34 Å and 1 Te at 2.69 Å, where Si had 2 S at 2.18 Å and 2 Te at 2.53 Å (of which 1 Te is now 3.27 Å away), and lies 0.9 Å off the site, and one S atom has moved 0.7 Å away from the defect's site.", "These energies put the crystal 54 meV per atom above its competing phases of other formulas, so it is taken as level with them, which narrows the chemical potentials' range or fixes them.", "At a charge of 0 the defect can capture a hole from the valence-band top, which frees 0.89 eV. The atoms then move, by 4.1 amu^½ Å in mass-weighted distance, and give 0.30 eV to phonons, so the emission peaks at 0.59 eV. By the forces that set off that motion, the phonons' mean energy is 18 meV, and so the Huang–Rhys factor is 16. That makes the band 0.17 eV wide at half its height in the cold, and 0.30 eV at 300 K. The two states' parabolas cross 0.30 eV up, which is the classical barrier to capture without light. Any error in HSE06's gap passes into these energies. Stiff modes rule the phonons' mean energy, so the Huang–Rhys factor is a lower bound. In our tests in GaN, this method's emission peaks were 0.15 to 0.9 eV too low.", "No growth is in equilibrium with so unstable a crystal. Its own atoms' chemical potentials are on average 0.05 eV higher than those that are used, and one element's may be many times that, which would shift the formation energies, but not the levels.", "The size correction reaches 1.5 eV, so the energy at a charge of −3 is less sure. The charge 0 is stable by only 0.12 eV, which is within this method's error, so it may not be stable at all. Only the nearest neighbours are listed, so longer bonds may be left out."], "on_the_method": {"known_error": "Twenty donors' levels were 0.15 eV from measured ones on average, but the seven deeper than 0.1 eV were 0.4 off and the worst 1.4; formation energies were 0.5 eV off for Schottky and Frenkel pairs, nearly all in halides, and a like calculation of neutral oxygen vacancies was 0.8 eV off."}}, "run_times": {"this_property": ["Our DFT code, r²SCAN single point (8 atoms, 48 k-points): 9 s on 4 vCPUs (Intel Xeon 6975P-C).", "Our DFT code, HSE06 single point with band energies (8 atoms, 100 k-points, bands at 3 k-points): 2.0 min on 16 vCPUs (AMD EPYC).", "Our DFT code, r²SCAN single point with band energies (8 atoms, 135 k-points, bands at 4 k-points): 13 s on 4 vCPUs (AMD EPYC).", "Our DFT code, r²SCAN DFPT Γ-point phonons, permittivity and Born charges with their ground state (8 atoms, 128 k-points, further k-points of its own for the field's response): 2.9 min on 4 vCPUs (AMD EPYC 9R45).", "pydefect, finite-size charge corrections, 22 runs: 2 to 4 s each on 4 vCPUs, summing to 56 s.", "Its runs, timed or not, include those on the perfect crystal, and any on an element, but not those behind its hull of competing phases."]}}